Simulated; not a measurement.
{"series": "Hyperfine couplings: added H atoms in amorphous In–Ga–Zn oxide (In:Ga:Zn = 1:4:1)", "what_changes": "the site", "about": "These values are gathered from the members' own records, and the series may have further members that aren't given here. A pair of members is compared in the methods that have both. The methods disagree on it if two put it in opposite orders, each by more than any stated margin, and it's otherwise too close to tell if one is within that margin. Signs are counted likewise. A percentage is null where the mean size is within the margin. Agreement between methods doesn't show that they're right.", "quantities": [{"quantity": "the standard deviation of the whole ESR pattern at charge 0 (with a neutral H atom or a hole on O), in mT", "methods_and_checks": ["Plane-wave PAW DFT in VASP 6.6.1, with the potentials In_d, Ga_d_GW, Zn, O and H, at 450 eV, in a periodic amorphous cell of about 72 metal atoms, made self-consistent at the one k-point (¼, ¼, ¼). Each run begins with a rough one in PBEsol, which in a charged cell gives a BRMIX warning, as it starts from neutral atoms. Every run is a single point at a structure that r²SCAN relaxed in our DFT code, in a cell that a learned potential had quenched. A defect's structure is a minimum from a search about one site. It needn't be the lowest there, nor its charge the stable one. The cell has one defect for about 100 O, and a uniform background cancels any charge. Its O are matched to the perfect film's by the least movement, which also names any vacant site, and a distance from the defect is from the nearest of that site and its H. r²SCAN and LAK are meta-GGAs, and HSE06 is a screened hybrid. A hyperfine coupling, as ESR or ENDOR sees it, is between the cell's one unpaired electron and a nucleus, with the atoms at rest, scalar relativity and no spin–orbit coupling. It has an isotropic (Fermi contact) part and a dipolar one, and its principal values include both. The core's polarisation is included for O, and left out for the metals. The nuclear g-factors are 5.586 for ¹H, −0.758 for ¹⁷O, 1.231 for ¹¹⁵In, 1.344 for ⁶⁹Ga and 0.350 for ⁶⁷Zn, from PySCF's table. An atom's spin is that within its own sphere, so the atoms' spins add up to less than one, and H's small sphere holds only about 37% of a neutral H atom's. The spread is the share of the atoms over which the spin lies, by the participation ratio of their spins' sizes. The pattern's standard deviation is that in field of all the ESR lines together, resolved splittings included, from the couplings of all the cell's In, Ga and H, taken as those isotopes, over all directions, at a g of 2 and in a much greater field. It isn't one line's width, and where one nucleus gives most of it, ESR may see separate lines. In, Ga and Zn count as bonded to O within 2.65, 2.35 and 2.5 Å, and to H within 2.45, 2.2 and 2.25, and H to O within 1.3. Such a form is almost never the stable one, and many sites have none. Of about 2,100, 99% lay over the mean of the two neighbouring charges in HSE06, and a neutral H atom by 1.7 to 3.2 eV. In eight small radicals in r²SCAN, each element's largest principal values were on average within 3% of those of PySCF with all electrons. In another, whose spin lies in a p orbital of O, r²SCAN's isotropic part there was 50% too large, and HSE06's 4%. At a Zn with spin in its d shell, the core's term that is left out can exceed the isotropic coupling. In six defects' cells in r²SCAN, four k-points moved the largest isotropic coupling by at most 3%, though in three the gap closed, so a larger cell, which wasn't tried, might not hold the electron so. LAK's and HSE06's values are at r²SCAN's structure, and would differ at their own. No second code has repeated a film. Against the largest principal values at ten nuclei, of interstitial Zn in ZnSe, H in CaF₂, muonium in MgO and the radicals ZnH, GaO and InO, HSE06's median miss was 5%, with eight within 30%, which passes our bars of 15% and three quarters. r²SCAN's was 5%, and LAK's 6%. But the only Ga and In among them, in GaO and InO, were 46 and 68% too small in HSE06, 30 and 44% in r²SCAN, and 10 and 12% in LAK. We found no measured coupling of a vacancy, or in a film."], "members": [{"member": "cell 5, site 133", "r²SCAN": 20.8, "LAK": 20.8, "HSE06": 21.3}, {"member": "cell 5, site 144", "note": "Its form relaxes to another structure in HSE06, and ionises."}, {"member": "cell 6, site 145"}]}, {"quantity": "¹H's isotropic coupling at an H that isn't a hydroxyl's at charge 0 (with a neutral H atom or a hole on O), in MHz", "methods_and_checks": ["Plane-wave PAW DFT in VASP 6.6.1, with the potentials In_d, Ga_d_GW, Zn, O and H, at 450 eV, in a periodic amorphous cell of about 72 metal atoms, made self-consistent at the one k-point (¼, ¼, ¼). Each run begins with a rough one in PBEsol, which in a charged cell gives a BRMIX warning, as it starts from neutral atoms. Every run is a single point at a structure that r²SCAN relaxed in our DFT code, in a cell that a learned potential had quenched. A defect's structure is a minimum from a search about one site. It needn't be the lowest there, nor its charge the stable one. The cell has one defect for about 100 O, and a uniform background cancels any charge. Its O are matched to the perfect film's by the least movement, which also names any vacant site, and a distance from the defect is from the nearest of that site and its H. r²SCAN and LAK are meta-GGAs, and HSE06 is a screened hybrid. A hyperfine coupling, as ESR or ENDOR sees it, is between the cell's one unpaired electron and a nucleus, with the atoms at rest, scalar relativity and no spin–orbit coupling. It has an isotropic (Fermi contact) part and a dipolar one, and its principal values include both. The core's polarisation is included for O, and left out for the metals. The nuclear g-factors are 5.586 for ¹H, −0.758 for ¹⁷O, 1.231 for ¹¹⁵In, 1.344 for ⁶⁹Ga and 0.350 for ⁶⁷Zn, from PySCF's table. An atom's spin is that within its own sphere, so the atoms' spins add up to less than one, and H's small sphere holds only about 37% of a neutral H atom's. The spread is the share of the atoms over which the spin lies, by the participation ratio of their spins' sizes. The pattern's standard deviation is that in field of all the ESR lines together, resolved splittings included, from the couplings of all the cell's In, Ga and H, taken as those isotopes, over all directions, at a g of 2 and in a much greater field. It isn't one line's width, and where one nucleus gives most of it, ESR may see separate lines. In, Ga and Zn count as bonded to O within 2.65, 2.35 and 2.5 Å, and to H within 2.45, 2.2 and 2.25, and H to O within 1.3. Such a form is almost never the stable one, and many sites have none. Of about 2,100, 99% lay over the mean of the two neighbouring charges in HSE06, and a neutral H atom by 1.7 to 3.2 eV. In eight small radicals in r²SCAN, each element's largest principal values were on average within 3% of those of PySCF with all electrons. In another, whose spin lies in a p orbital of O, r²SCAN's isotropic part there was 50% too large, and HSE06's 4%. At a Zn with spin in its d shell, the core's term that is left out can exceed the isotropic coupling. In six defects' cells in r²SCAN, four k-points moved the largest isotropic coupling by at most 3%, though in three the gap closed, so a larger cell, which wasn't tried, might not hold the electron so. LAK's and HSE06's values are at r²SCAN's structure, and would differ at their own. No second code has repeated a film. Against the largest principal values at ten nuclei, of interstitial Zn in ZnSe, H in CaF₂, muonium in MgO and the radicals ZnH, GaO and InO, HSE06's median miss was 5%, with eight within 30%, which passes our bars of 15% and three quarters. r²SCAN's was 5%, and LAK's 6%. But the only Ga and In among them, in GaO and InO, were 46 and 68% too small in HSE06, 30 and 44% in r²SCAN, and 10 and 12% in LAK. We found no measured coupling of a vacancy, or in a film."], "members": [{"r²SCAN": 1142.0, "LAK": 1141.0, "HSE06": 1167.0}, {"note": "Its form relaxes to another structure in HSE06, and ionises."}]}, {"quantity": "⁶⁷Zn's isotropic coupling at the metal with the most spin at charge 0 (with a neutral H atom or a hole on O), in MHz", "methods_and_checks": ["Plane-wave PAW DFT in VASP 6.6.1, with the potentials In_d, Ga_d_GW, Zn, O and H, at 450 eV, in a periodic amorphous cell of about 72 metal atoms, made self-consistent at the one k-point (¼, ¼, ¼). Each run begins with a rough one in PBEsol, which in a charged cell gives a BRMIX warning, as it starts from neutral atoms. Every run is a single point at a structure that r²SCAN relaxed in our DFT code, in a cell that a learned potential had quenched. A defect's structure is a minimum from a search about one site. It needn't be the lowest there, nor its charge the stable one. The cell has one defect for about 100 O, and a uniform background cancels any charge. Its O are matched to the perfect film's by the least movement, which also names any vacant site, and a distance from the defect is from the nearest of that site and its H. r²SCAN and LAK are meta-GGAs, and HSE06 is a screened hybrid. A hyperfine coupling, as ESR or ENDOR sees it, is between the cell's one unpaired electron and a nucleus, with the atoms at rest, scalar relativity and no spin–orbit coupling. It has an isotropic (Fermi contact) part and a dipolar one, and its principal values include both. The core's polarisation is included for O, and left out for the metals. The nuclear g-factors are 5.586 for ¹H, −0.758 for ¹⁷O, 1.231 for ¹¹⁵In, 1.344 for ⁶⁹Ga and 0.350 for ⁶⁷Zn, from PySCF's table. An atom's spin is that within its own sphere, so the atoms' spins add up to less than one, and H's small sphere holds only about 37% of a neutral H atom's. The spread is the share of the atoms over which the spin lies, by the participation ratio of their spins' sizes. The pattern's standard deviation is that in field of all the ESR lines together, resolved splittings included, from the couplings of all the cell's In, Ga and H, taken as those isotopes, over all directions, at a g of 2 and in a much greater field. It isn't one line's width, and where one nucleus gives most of it, ESR may see separate lines. In, Ga and Zn count as bonded to O within 2.65, 2.35 and 2.5 Å, and to H within 2.45, 2.2 and 2.25, and H to O within 1.3. Such a form is almost never the stable one, and many sites have none. Of about 2,100, 99% lay over the mean of the two neighbouring charges in HSE06, and a neutral H atom by 1.7 to 3.2 eV. In eight small radicals in r²SCAN, each element's largest principal values were on average within 3% of those of PySCF with all electrons. In another, whose spin lies in a p orbital of O, r²SCAN's isotropic part there was 50% too large, and HSE06's 4%. At a Zn with spin in its d shell, the core's term that is left out can exceed the isotropic coupling. In six defects' cells in r²SCAN, four k-points moved the largest isotropic coupling by at most 3%, though in three the gap closed, so a larger cell, which wasn't tried, might not hold the electron so. LAK's and HSE06's values are at r²SCAN's structure, and would differ at their own. No second code has repeated a film. Against the largest principal values at ten nuclei, of interstitial Zn in ZnSe, H in CaF₂, muonium in MgO and the radicals ZnH, GaO and InO, HSE06's median miss was 5%, with eight within 30%, which passes our bars of 15% and three quarters. r²SCAN's was 5%, and LAK's 6%. But the only Ga and In among them, in GaO and InO, were 46 and 68% too small in HSE06, 30 and 44% in r²SCAN, and 10 and 12% in LAK. We found no measured coupling of a vacancy, or in a film."], "members": [{"member": "cell 5, site 133, Zn 60 (5 O and 1 H)", "r²SCAN": -33.0, "LAK": -33.0, "HSE06": -29.0}, {"note": "Its form relaxes to another structure in HSE06, and ionises."}, {"r²SCAN": -7.0, "HSE06": 0.0}]}]}